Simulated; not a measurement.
{"formula": "FeAu2CrS4", "space_group": "P-3m1", "property": "electric field gradients and quadrupole couplings", "method": {"name": "r²SCAN", "program": "dft", "known_error": "These runs use the DFT code's usual PAW data, as the ground state did."}, "notes": ["The gradients are for atoms at rest. Vzz is the tensor's principal value of largest size. A coupling is the size of eQVzz/h, for the isotope's tabulated quadrupole moment Q (Stone, IAEA, INDC(NDS)-0833, 2021). A site's number counts its element's sites in the structure's order.", "Spin–orbit coupling is left out, which can move the gradients at and beside Au. In our tests it moved some heavy elements' by next to nothing, and Bi's in Bi₂Se₃ by over half.", "The gradients are those of the magnetic state, whose order, uneven filling of the orbitals or slight distortion can give a site a gradient or an asymmetry that the structure's symmetry forbids. Where it makes a site's atoms differ, the largest is given. An NQR line leaves out the hyperfine field of that order, which would split it.", "The remaining notes are on the crystal's structure and ground state.", "r²SCAN's large moments can open a gap in a chalcogenide or pnictide of Fe, Co or Ni that is really a metal, as FeSe is, though a real gap may also be over twice as wide.", "r²SCAN can choose the wrong magnetic order, or give one to a crystal that really has none."], "caution": "Some of these results are doubtful; see the notes after them.", "structure": {"cell": {"a": 3.422, "c": 14.234}, "sites": [["Fe", "1a", 0, 0, 0], ["Au", "2d", "1/3", "2/3", 0.245], ["Cr", "1b", 0, 0, 0.5], ["S", "2d", "1/3", "2/3", 0.0835], ["S", "2d", "1/3", "2/3", 0.4075]], "relaxed_in": "r²SCAN", "starting_structure": "a calculated one from the Open Quantum Materials Database"}, "values": {"sites": {"Fe": {"Vzz_1e21_V_per_m2": 7.56, "asymmetry": 0.89}, "Au": {"Vzz_1e21_V_per_m2": -45.5, "asymmetry": 0.01, "Vzz_axis": "along c (towards a neighbouring S)", "isotope": "197Au", "quadrupole_coupling_size_MHz": 602, "highest_NQR_line_MHz": 301}, "Cr": {"Vzz_1e21_V_per_m2": -0.71, "asymmetry": 0.33, "isotope": "53Cr", "quadrupole_coupling_size_MHz": 2.56, "highest_NQR_line_MHz": 1.31}, "S1": {"Vzz_1e21_V_per_m2": 4.33, "asymmetry": 0.11, "isotope": "33S", "quadrupole_coupling_size_MHz": 7.26, "highest_NQR_line_MHz": 3.64}, "S2": {"Vzz_1e21_V_per_m2": 6.34, "asymmetry": 0.02, "isotope": "33S", "quadrupole_coupling_size_MHz": 10.6, "highest_NQR_line_MHz": 5.32}}}, "ground_state": {"method": "r²SCAN", "program": "dft", "energy_above_hull_meV_per_atom": 35, "magnetic_order": "antiferromagnetic"}, "notes_on_the_results": {"notes": ["By Löwdin's projections in the DFT code, Au's d orbitals hold 9.67 electrons, and dxy + dx²−y² − (dxz + dyz)/2 − dz² is +0.25, with z along the axis of Vzz. These counts move charge from anions to cations, so they compare only between sites with like neighbours, and to about 0.03 electron. A positive imbalance makes Vzz more positive, but uneven p orbitals, which aren't counted, often outweigh it.", "The gradient at Au is less sure than the known error says. Those of linear gold(I) were 11 to 38% too small, and those of square-planar gold(III) up to 1.9 mm/s off, most of all where the measured one is near zero.", "Where the asymmetry is near 1, Vzz's sign and axis say little.", "The remaining notes are on the crystal's structure and ground state.", "In its magnetic order, a distortion strains the crystal by up to 0.3% and shifts atoms by up to 0.02 Å, which is averaged out in the structure that is given."]}, "run_times": {"this_property": ["r²SCAN single point with electric field gradients (16 atoms, 140 k-points, spin-polarised): 95 s on 4 vCPUs (Intel Xeon).", "r²SCAN single point (16 atoms, 140 k-points, spin-polarised): 81 s on 16 vCPUs (Intel Xeon).", "Together these used 28 vCPU-minutes."]}}